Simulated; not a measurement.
{"step": "SiBrI2* → SiBrI* + I*", "face": "C54-TiSi₂(111)", "about": "Part of a network of reactions for the thermal atomic layer deposition of TiSi2 on itself. The slab was cut from the crystal at rev-vdW-DF2's lattice (a = 4.805, b = 8.267, c = 8.541 Å), and is 6.9 Å thick, with its lowest 42% of atoms held and Si outermost. In rev-vdW-DF2 it had the lowest surface energy of 26 endings of 9 low-index faces that aren't polar, each in its smallest cell, at chemical potentials midway between those of the film's equilibria with its two neighbouring solids. In rev-vdW-DF2's tests of this slab with Cl, CO and an adatom, a finer k-mesh than the energies' moved an energy of adsorption by up to 0.01 eV (1.1%), a wider cell (where the site was the same) by 0.006 eV (0.5%), and more held layers by 0.04 eV (3.5%), where the percentages are of those energies' mean size. The film is taken to be this form of the crystal, though it may grow in another, or be amorphous.", "method": "Plane-wave PAW DFT in our DFT code. rev-vdW-DF2 made the structures and vibrations, from starts that learned potentials proposed, and r²SCAN+rVV10, optB88-vdW and RPBE are single points on those structures. optB88-vdW is close kin to rev-vdW-DF2, so their agreement shows little, and RPBE has no dispersion, so it binds large fragments too weakly. A star marks what is adsorbed. Each fragment is alone in its cell on a clean face, where a film that grows is crowded and rough. Energies are electronic, with no zero-point energy unless they say so. The slab is Ti24Si48, with its lowest 30 atoms held, in a cell of 1.36 nm² by 22.5 Å, with a dipole correction. Its k-mesh is 2×2 shifted for structures and 3×3 for energies, which are extrapolated from a Gaussian smearing of 0.2 eV. Each energy had a search for lower electronic states. rev-vdW-DF2's also tested for a magnet, and the other methods have spin only where it found one. Wavenumbers are with the slab held still, so by the reduced mass the stretch of a bond to one of its atoms is too low, by up to about half where that atom is much the lighter. Reactants and products are each at their lowest found, and apart, from runs that aren't among those timed here. Atoms count as bonded within 1.22 times the sum of their covalent radii plus 0.1 Å, and hollows of different stacking aren't told apart.", "search": "The learned potential PET-MAD began 18 scans and 40 guesses with the bonds half made, and refined the lowest, which it also tried at 24 other places. Another learned potential climbed from 32 copies of the lowest tops. DFT tried 4 of the lowest paths, and a lower one may exist. Moves between sites and conformers are taken to be faster than the step. One calculator jumped between all these structures, which is the likely cause of any warning on its trajectory's energy.", "known_errors": ["Against 15 barriers of small molecules on Ru, Rh, Ir and NiAl, derived from measurements (three are those of functionals that match molecular beams, one of them RPBE), the mean absolute error was 0.41 eV (46% of the mean size) in rev-vdW-DF2, 0.50 (55%) in r²SCAN+rVV10, 0.35 (39%) in optB88-vdW and 0.16 (18%) in RPBE. On average rev-vdW-DF2 put the 7 from the gas 0.56 eV (77%) too low, the 5 splittings on the surface 0.29 eV (31%) too low and the 3 recombinations 0.28 eV (22%) too high. In rev-vdW-DF2, 29 differences between them of over 0.2 eV (0.87 on average) were 58% off, and 86% had the right sign. So rev-vdW-DF2 missed our pass mark (0.2 eV and 25%, with differences under 50% off and 85% right in sign). RPBE met it. Trends between faces are barely tested. No measured case had a halogen, a precursor or a large ligand, or was on Mo or a silicide.", "A random 162 steps were searched again on PET-MAD alone, about three times as hard and from another seed. In rev-vdW-DF2 its top was over 0.1 eV lower (about 14% of a typical barrier) in 24, and that much higher in 11. Only 10 of the lower ones were converged saddles that lead to the products, and those were at most 0.5 eV lower.", "As a test of the program alone, VASP made r²SCAN+rVV10 single points on the same structures for 1099 steps of smaller fragments without spin. Its barriers differed from our DFT code's by a mean 0.004 eV (0.6% of their mean size), and by at most 0.03."], "outcome": "The top is a saddle that was converged on DFT's forces, with a negative curvature along its mode. DFT relaxations from its two sides gave the structures before and after it. Those could stop at 0.05 eV/Å, so either may be a shelf and no true minimum.", "top_above_the_reactants_eV": {"rev-vdW-DF2": 0.08, "r²SCAN+rVV10": 0.07, "optB88-vdW": 0.08, "RPBE": 0.03, "range": "0.05 eV, of values near zero (0.01 eV without RPBE)"}, "reaction_energy_eV": {"rev-vdW-DF2": -0.19, "r²SCAN+rVV10": -0.21, "optB88-vdW": -0.15, "RPBE": -0.22, "range": "0.07 eV, 36% of their mean size (0.06 eV without RPBE)", "signs": "agree"}, "rates": {"about": "By transition-state theory, at kT/h over the highest in free energy of the top and the two sides, with no tunnelling, diffusion or count of equivalent paths. Where two fragments meet, a constant is per site, and is to be multiplied by both coverages. The adsorbate's atoms vibrate harmonically on a rigid slab, with imaginary modes and those under 50 cm⁻¹ raised to that, which understates the entropy of what is loosely bound.", "°C": [200, 300, 400], "forward": {"rev-vdW-DF2_zero_point_change_to_the_top_eV": -0.01, "rev-vdW-DF2_prefactor_over_the_top_at_300_°C_per_s": "2.1e+12", "log10_rate_constant_per_s": {"rev-vdW-DF2": [11.5, 11.6, 11.7], "r²SCAN+rVV10": [11.6, 11.7, 11.8], "optB88-vdW": [11.6, 11.7, 11.8], "RPBE": [12.1, 12.1, 12.2], "range": [0.6, 0.5, 0.5], "range_without_RPBE": [0.1, 0.1, 0.1]}}, "backward": {"rev-vdW-DF2_zero_point_change_to_the_top_eV": 0.0, "rev-vdW-DF2_prefactor_over_the_top_at_300_°C_per_s": "1.6e+12", "log10_rate_constant_per_s": {"rev-vdW-DF2": [9.3, 9.8, 10.2], "r²SCAN+rVV10": [9.2, 9.7, 10.1], "optB88-vdW": [9.8, 10.2, 10.5], "RPBE": [9.6, 10.0, 10.3], "range": [0.6, 0.5, 0.4], "range_without_RPBE": [0.6, 0.5, 0.4]}}}, "in_rev-vdW-DF2": {"apart": {"SiBrI2*": "Si to 1 Si and 1 Ti; I to 1 Si", "SiBrI*": "Si to 2 Si and 1 Ti", "I*": "I to 1 Si and 1 Ti"}, "along_the_path": {"before": {"eV_against_the_top_on_the_structures_mesh": -0.08, "parting_Si2–I4_Å": 2.65, "bonded": "Si to 1 Si and 1 Ti; I to 1 Si"}, "top": {"eV_against_the_top_on_the_structures_mesh": 0.0, "parting_Si2–I4_Å": 3.24, "bonded": "Si to 1 Si and 1 Ti; I to 1 Si"}, "after": {"eV_against_the_top_on_the_structures_mesh": -0.18, "parting_Si2–I4_Å": 4.46, "bonded": "Si to 1 Si and 1 Ti; I to 1 Si and 1 Ti"}}, "at_the_top": {"bonds_to_the_slab_Å": {"Si2–Ti(s)": [2.5], "Si2–Si(s)": [2.57], "I4–Si(s)": [2.62]}, "own_bonds_Å": {"Br1–Si2": 2.28, "Si2–I3": 2.5}, "bader_charge_e": -0.58, "bader_charges_e": {"Br1": -0.63, "Si2": 0.87, "I3": -0.42, "I4": -0.4}, "work_function_eV": {"clean": 4.68, "with_it": 5.06}, "d_band_centre_of_the_bonded_atoms_when_clean_eV": 1.13, "largest_move_of_a_slab_atom_Å": 0.22, "wavenumbers_cm-1": "30i 19 23 34 56 64 73 104 119 162 348 381", "structure_Å": "Br1 0.00 0.00 2.78; Si2 1.58 -1.01 1.49; I3 2.39 -2.91 2.91; I4 3.73 1.13 2.63; Ti(s) 1.71 -0.68 -0.98; Si(s) 0.06 -2.46 0.00; Si(s) 3.02 1.34 0.11"}}, "run_times": ["a search for a fragment's poses with the learned potential PET-MAD (76 atoms): 494 s on 16 vCPUs (Intel Xeon).", "a search for a step's saddles with the learned potential PET-MAD (76 atoms): 736 s on 16 vCPUs (AMD EPYC).", "rev-vdW-DF2 search for a saddle and its ends in our DFT code, with the learned potential PET-MAD choosing the steps, 2 runs (76 atoms): 619 to 1,579 s each on 16 vCPUs (Intel Xeon).", "rev-vdW-DF2 relaxation of a slab in our DFT code (72 atoms): 25 s on 16 vCPUs (AMD EPYC).", "rev-vdW-DF2 single point on a slab in our DFT code, with a search for lower electronic states, 3 runs (72 to 76 atoms): 15 to 255 s each on 16 vCPUs (AMD EPYC, Intel Xeon).", "r²SCAN+rVV10 single point on a slab in our DFT code, with a search for lower electronic states, 2 runs (72 to 76 atoms): 68 to 171 s each on 16 vCPUs (AMD EPYC).", "optB88-vdW single point on a slab in our DFT code, with a search for lower electronic states, 2 runs (72 to 76 atoms): 23 to 31 s each on 16 vCPUs (AMD EPYC).", "RPBE single point on a slab in our DFT code, with a search for lower electronic states, 2 runs (72 to 76 atoms): 28 to 31 s each on 16 vCPUs (AMD EPYC).", "searches for saddles and their ends with a learned potential, and not DFT (76 atoms): 14 s on one shared H100.", "rev-vdW-DF2 force constants of an adsorbate by finite differences in our DFT code (76 atoms): 366 s on 16 vCPUs (AMD EPYC)."]}